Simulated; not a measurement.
{"formula": "Sc2N", "space_group": "P6_3mc", "property": "orbital make-up of the electronic states", "method": {"name": "r²SCAN, with Löwdin's projections of the states", "program": "our DFT code", "known_error": "In our tests on 61 crystals, our DFT code and VASP agreed within 0.05 eV on a centre and 1 point on a share nine times in ten, but another choice of orbitals often changes a share by 10 to 60% of itself, and typically moves a centre by 0.1 eV, or by 0.3 for an early metal's d and 0.7 for a metal's p."}, "notes": ["Our DFT code projects the states on free atoms' orbitals, made orthogonal by Löwdin's method, and our own script averages over energy, so counts and shares are approximate.", "A shell's centre is the mean energy of the middle 80% of its filled states, over all its element's atoms, and its marks are the means around their 10% and 90% points. Its count includes its share of the bonds, so a formally empty shell has one too.", "What a shell has below the lowest energy that is counted, as in the 2s bands of N, O and F, is left out, so its count can be short.", "Energies are from the Fermi level, and states are counted down to −12 eV. A shell may have gaps between its marks, so its centre is a mean and needn't be a level. Weight in a distant band can pull a mark far out, and the centre too.", "Densities of states are of both spins, and are converged to about 5%, except beside narrow peaks and in dips. Those at the Fermi level are averaged over about 0.1 eV, so beside a steep edge they take in its tail.", "The rest of the states lies in shells that aren't named, such as most elements' outer s, or in no orbital, as between the atoms. Most metals' empty p shells aren't projected on, so their neighbours' counts and shares take in part of that weight.", "The d shell of Sc is wide enough to take in part of the neighbours' states, so its weight in the filled states and at the Fermi level can be too high."], "caution": "The crystal's structure or ground state is in some doubt; see the notes after the results.", "values": {"filled_shells": {"Sc 3d": {"electrons_per_atom": 1.7, "centre_eV": -2.2, "lower_mark_eV": -5.0, "upper_mark_eV": -0.3}, "N 2p": {"electrons_per_atom": 4.2, "centre_eV": -4.35, "lower_mark_eV": -5.3, "upper_mark_eV": -3.5}}, "states_at_the_fermi_level_per_eV_per_atom": 0.36, "mean_states_per_eV_per_atom_in_ranges_from_the_fermi_level": {"−1.5 to 0 eV": 0.51, "−0.3 to 0 eV": 0.5, "0 to 0.3 eV": 0.54, "0 to 1.5 eV": 0.67}, "shares_at_the_fermi_level_percent": {"Sc 3d": 91, "N 2p": 2, "the rest": 7}, "states_at_the_fermi_level_per_eV_per_atom_of_its_element": {"Sc 3d": 0.5, "N 2p": 0.021}}, "structure": {"cell": {"a": 3.221, "c": 10.721}, "sites": [["Sc", "2a", 0, 0, 0], ["Sc", "2b", "1/3", "2/3", 0.2276], ["N", "2b", "1/3", "2/3", 0.6111]], "relaxed_in": "r²SCAN", "starting_structure": "a calculated one from the Alexandria database"}, "ground_state": {"method": "r²SCAN", "program": "our DFT code", "energy_above_hull_meV_per_atom": 51, "magnetic_order": "antiferromagnetic"}, "notes_on_the_results": {"notes": ["Within 1.5 eV of the Fermi level the density of states, per eV and atom and averaged over about 0.1 eV, is highest (0.99) at +0.85 eV. It stays above half of that from +0.18 to +1.18 eV. Within 1.5 eV of the Fermi level it is lowest (0.36) at the Fermi level.", "The remaining notes are on the crystal's structure and ground state.", "DFT often gives a metal weak moments that the real one lacks, so this one's may not be real."]}, "run_times": {"this_property": ["Our DFT code, r²SCAN single point with density of states (6 atoms, 676 k-points, 3,174-point k-mesh for the density of states, spin-polarised): 36 s on 16 vCPUs (AMD EPYC)."]}}